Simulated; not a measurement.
{"formula": "La5Pd2Pt5", "space_group": "C2/m", "property": "orbital make-up of the electronic states", "method": {"name": "r²SCAN, with Löwdin's projections of the states", "program": "our DFT code", "known_error": "In our tests on 61 crystals, our DFT code and VASP agreed within 0.05 eV on a centre and 1 point on a share nine times in ten, but another choice of orbitals often changes a share by 10 to 60% of itself, and typically moves a centre by 0.1 eV, or by 0.3 for an early metal's d and 0.7 for a metal's p."}, "notes": ["Our DFT code projects the states on free atoms' orbitals, made orthogonal by Löwdin's method, and our own script averages over energy, so counts and shares are approximate.", "A shell's centre is the mean energy of the middle 80% of its filled states, over all its element's atoms, and its marks are the means around their 10% and 90% points. Its count includes its share of the bonds, so a formally empty shell has one too.", "Energies are from the Fermi level, and states are counted down to −12 eV, or −17 for La 5d. A shell may have gaps between its marks, so its centre is a mean and needn't be a level. Weight in a distant band can pull a mark far out, and the centre too.", "Densities of states are of both spins, and are converged to about 5%, except beside narrow peaks and in dips. Those at the Fermi level are averaged over about 0.1 eV, so beside a steep edge they take in its tail.", "The rest of the states lies in shells that aren't named, such as most elements' outer s, or in no orbital, as between the atoms. Most metals' empty p shells aren't projected on, so their neighbours' counts and shares take in part of that weight.", "The d shell of La is wide enough to take in part of the neighbours' states, so its weight in the filled states and at the Fermi level can be too high.", "The f shell of La is empty in the free atom, so its count is mixed in from other states, and its weight in the filled states and at the Fermi level depends much on the projection.", "These states are calculated without spin–orbit coupling, which would split Pt 5d."], "values": {"filled_shells": {"La 5d": {"electrons_per_atom": 2.0, "centre_eV": -2.86, "lower_mark_eV": -4.8, "upper_mark_eV": -0.4}, "La 4f": {"electrons_per_atom": 0.2, "centre_eV": -2.53, "lower_mark_eV": -4.2, "upper_mark_eV": -0.5}, "Pd 4d": {"electrons_per_atom": 9.3, "centre_eV": -3.18, "lower_mark_eV": -4.6, "upper_mark_eV": -1.8}, "Pt 5d": {"electrons_per_atom": 9.0, "centre_eV": -3.26, "lower_mark_eV": -4.5, "upper_mark_eV": -1.9}}, "states_at_the_fermi_level_per_eV_per_atom": 0.57, "mean_states_per_eV_per_atom_in_ranges_from_the_fermi_level": {"−1.5 to 0 eV": 0.45, "−0.3 to 0 eV": 0.48, "0 to 0.3 eV": 0.61, "0 to 1.5 eV": 0.75}, "shares_at_the_fermi_level_percent": {"La 5d": 52, "Pt 5d": 12, "La 4f": 5, "Pd 4d": 5, "the rest": 26}, "states_at_the_fermi_level_per_eV_per_atom_of_its_element": {"La 5d": 0.72, "La 4f": 0.07, "Pd 4d": 0.17, "Pt 5d": 0.17}}, "structure": {"cell": {"a": 15.533, "b": 4.097, "c": 11.442, "beta": 128.02}, "sites": [["La", "2a", 0, 0, 0], ["La", "4i", 0.1019, 0, 0.4176], ["La", "4i", 0.1957, 0, 0.8228], ["Pd", "4i", 0.3635, 0, 0.7486], ["Pt", "2d", 0, 0.5, 0.5], ["Pt", "4i", 0.2774, 0, 0.3417], ["Pt", "4i", 0.4188, 0, 0.1244]], "relaxed_in": "r²SCAN", "starting_structure": "a calculated one from the Alexandria database"}, "ground_state": {"method": "r²SCAN", "program": "our DFT code", "energy_above_hull_meV_per_atom": 45, "magnetic_order": "none"}, "notes_on_the_results": {"notes": ["Within 1.5 eV of the Fermi level the density of states, per eV and atom and averaged over about 0.1 eV, is highest (1.13) at the upper end of that range. Within 1.5 eV of the Fermi level it is lowest (0.29) at −1.00 eV."]}, "run_times": {"this_property": ["Our DFT code, r²SCAN single point with density of states (12 atoms, 9×9×9 k-mesh, 17×17×17 k-mesh for the density of states): 7.0 min on 16 vCPUs (Intel Xeon)."]}}